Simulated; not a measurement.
{"formula": "Na3Sr(CO3)(PO4)", "space_group": "P2_1", "property": "refractive index and optical absorption", "method": {"name": "r²SCAN by independent particles, moved to HSE06's gap, without excitons, local fields, phonons or spin–orbit coupling", "program": "dft", "known_error": "In our tests on 54 crystals with direct gaps over 1.2 eV, it missed the refractive index measured below the gap by 3% on average, while Abbe numbers were about a quarter too high, and absorption near the edge was often only half the measured."}, "notes": ["The onsets share the error of HSE06's gap. In our tests on 19 crystals other than halides to which it gave over 6 eV, HSE06 missed the measured gap, mostly an edge of absorption, by 0.65 eV on average, and was usually too narrow.", "The remaining notes are on the crystal's structure and ground state.", "The gap in r²SCAN is typically 20 to 30% too narrow, by our tests."], "caution": "The crystal's structure or ground state is in some doubt; see the notes after the results.", "values": {"refractive_index_at_long_wavelengths": 1.56, "electronic_permittivity": 2.45, "refractive_index_at_589_nm": 1.58, "refractive_index_at_589_nm_by_polarisation": {"along b": 1.54, "at 13° from c": 1.59, "at 15° from a": 1.6}, "birefringence_at_long_wavelengths": 0.051, "birefringence_at_589_nm": 0.054, "abbe_number": 69, "onset_of_direct_absorption_at_1_per_μm_eV": 7.45, "onset_above_band_gap_eV": 1.19, "onset_of_direct_absorption_at_10_per_μm_eV": 7.83, "direct_absorption_at_589_nm_per_μm": 0, "efficiency_of_an_ideal_solar_cell_0.5_μm_thick_by_direct_absorption_percent": 0.0}, "measured": ["Measured: refractive index 1.52 (crawfordite, at 589 nm, least principal value).", "Measured: refractive index 1.565 (crawfordite, at 589 nm, greatest principal value).", "Measured: refractive index 1.564 (crawfordite, at 589 nm, middle principal value, natural sample, about 0.81 Sr per formula).", "Measured: refractive index 1.564 (crawfordite, at 589 nm, middle principal value).", "Measured: refractive index 1.565 (crawfordite, at 589 nm, greatest principal value, natural sample, about 0.81 Sr per formula)."], "structure": {"cell": {"a": 5.28, "b": 6.864, "c": 9.096, "beta": 91.31}, "sites": [["Na", "2a", 0.0142, 0, 0.337], ["Na", "2a", 0.0223, 0.3264, 0.0261], ["Na", "2a", 0.4892, 0.2724, 0.4688], ["Sr", "2a", 0.4704, 0.5969, 0.1803], ["C", "2a", 0.0227, 0.071, 0.6527], ["P", "2a", 0.4909, 0.5555, 0.8256], ["O", "2a", 0.0259, 0.1135, 0.7923], ["O", "2a", 0.187, 0.5735, 0.421], ["O", "2a", 0.2313, 0.0297, 0.5892], ["O", "2a", 0.357, 0.9438, 0.0544], ["O", "2a", 0.2223, 0.5892, 0.8832], ["O", "2a", 0.4734, 0.4264, 0.6871], ["O", "2a", 0.3677, 0.2452, 0.2134]], "relaxed_in": "r²SCAN", "starting_structure": "a calculated one from the Materials Project"}, "ground_state": {"method": "r²SCAN", "program": "dft", "energy_above_hull_meV_per_atom": 10, "magnetic_order": "none"}, "notes_on_the_results": {"notes": ["Every transition is moved up by 1.13 eV, which makes the least direct gap 6.27 eV, as in HSE06. That is also its band gap.", "The transition across r²SCAN's least direct gap, at Γ, is forbidden or nearly so: its Kane energy 2|p|²/m is under 0.01 eV. The first transition at that point whose mean Kane energy is 1 eV or more lies 1.39 eV higher.", "Direct absorption that is under 1 per μm, but can still matter in a thick piece, begins at the least direct gap of 6.27 eV.", "Some polarisation reaches 1 per μm at 7.39 eV, and at 7.56 eV all of them do, a spread of 0.17 eV. The first polarisation lies at 7° from a and the last along b, 90° apart.", "Up to 13 eV, the mean ε₂, smoothed, has peaks of 3.9 at 8.9 eV and 2.3 at 10.2 eV.", "The remaining notes are on the crystal's structure and ground state.", "The crystal's relaxation moved far from the starting structure.", "Learned potentials relaxed some other structures of this formula and put them higher, and DFT didn't calculate them, so one may still be lower."]}, "run_times": {"this_property": ["HSE06 single point with band energies, 2 runs (26 atoms, 18 k-points): 32 s (bands at 1 k-point) and 34 s (bands at 7 k-points) on 16 vCPUs (AMD EPYC).", "r²SCAN single point with independent-particle optics, 2 runs (26 atoms, 48 k-points): 53 s (1 k-point for the optics, 57 empty bands) and 11 min (84 empty bands) on 4 vCPUs (AMD EPYC).", "Together these used 67 vCPU-minutes."]}}